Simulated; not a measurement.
{"formula": "NiIrSb", "space_group": "P4/nmm", "property": "band gap", "method": {"name": "HSE06, without phonons or spin–orbit coupling, but for the values that name the coupling", "program": "dft", "known_error": "In our tests HSE06 closed several narrow gaps, of up to 0.3 eV, and an optical one of 0.75 eV. A zero can also be false where the real crystal has a lower symmetry."}, "values": {"band_gap_eV": 0.0, "band_gap_with_spin_orbit_eV": 0.0}, "structure": {"origin_choice": 2, "cell": {"a": 3.801, "c": 6.417}, "sites": [["Ni", "2a", 0.75, 0.25, 0], ["Ir", "2c", 0.25, 0.25, 0.3446], ["Sb", "2c", 0.25, 0.25, 0.7426]], "relaxed_in": "r²SCAN", "starting_structure": "a guess, made by putting other elements into a known structure and scaling its cell"}, "ground_state": {"method": "r²SCAN", "program": "dft", "energy_above_hull_meV_per_atom": 258, "band_gap_eV": 0.0, "band_gap_with_spin_orbit_eV": 0.0, "magnetic_order": "none"}, "notes_on_the_results": {"notes": ["When HSE06 is made self-consistent with spin–orbit coupling, there is still no gap."]}, "run_times": {"this_property": ["HSE06 single point with band energies (6 atoms, 245 k-points, bands at 5 k-points): 13 s on 16 vCPUs (AMD EPYC).", "r²SCAN+SOC single point with band energies (6 atoms, 294 k-points, with a search for the band edges over many further k-points): 9 s on 16 vCPUs (AMD EPYC).", "HSE06+SOC single point with band energies (6 atoms, 245 k-points, bands at 1 k-point): 88 s on 16 vCPUs (AMD EPYC).", "Together these used 29 vCPU-minutes."]}}